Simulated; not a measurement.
{"material": "amorphous TiO₂", "defect": "Hf in place of Ti", "method": "These results are calculated by density functional theory, in the hybrid HSE06 unless a key names another functional. The film is modelled by 6 periodic cells, with no surface, which were chosen from 8 for a low energy and a wide gap. First the learned potential PET-MAD-S 1.6 quenched them from the melt at about 50 K/ps, with springs to keep hot anions from pairing. r²SCAN then aged each by keeping whichever of over 100 local disturbances lowered it, and r²SCAN+rVV10 relaxed it to zero stress. Plain r²SCAN then relaxed its atoms once more. Each site is a random Ti atom of a cell. The film only relaxes about the defect, and isn't melted or annealed with it, so an impurity that was there during growth may be bonded otherwise. Our plane-wave PAW DFT code relaxed each charge at fixed volume and spin, first in r²SCAN (500 eV) from distorted starts and from the neighbouring charges' structures, and then in HSE06 (450 eV) from the best of those, at Γ. Spin–orbit coupling and zero-point motion are left out. Charged cells have Kumagai and Oba's correction, and vertical levels that of Gake et al., both in our own code, with the film's dielectric constants from perturbation theory in r²SCAN, at Γ in one to three of its cells.", "known_error": "In our tests, mostly on vacancies, H and main-group guests in oxides and nitrides, a site's thermodynamic level in HSE06 moved by 0.05 eV in VASP at the same structures (root mean square), by 0.2 in a cell four times as large, and by 0.2 with 60% more starts, which moved a mean of six sites by 0.1. Most hardly moved, and a few by 1 eV or more. Those starts moved HSE06's vertical levels by 0.4 eV, and formation energies in both HSE06 and r²SCAN by 0.2, apart from two sites in Si₃N₄. Where we compared them, HSE06's gaps of such cells lay from about 1.5 eV under measured ones (SiO₂ and AlN) to about 1 over (Nb₂O₅), so whether a level near an edge is in a real film's gap isn't settled.", "check_against_measurements": "In HSE06, eleven vertical levels in amorphous oxides were 0.9 eV from measured absorption, photoemission and detrapping energies (root mean square), which misses our bar of 0.6, though an absorption also has the attraction that these leave out. The error in a change was 1.2 eV, against 2.1 for predicting none. HSE06's thermodynamic levels in two silicate glasses failed against redox potentials in melts: under 80% of pairs were in order, and changes were worse than predicting none. A melt compensates each charge and these cells don't, and the errors follow the defect's charge, by about 1 eV for each unit.", "definitions": "A level is the Fermi level at which two relaxed charges are equal in energy, whatever barrier lies between them. A vertical level keeps the atoms of its first charge, and has no attraction between electron and hole. Each method's edges are its own highest filled and lowest empty levels of the same cell with nothing added. They can be tail states, and they and the film's own traps can lie on the miscoordinated atoms that a fast quench leaves. U is the level at which a charge gains an electron less that at which it loses one. It is given only at sites where every carrier is on or beside the defect, and the spin on the Hf changes in both steps with no bond between anions made or broken, so its mean needn't be the difference of the mean levels. A carrier counts as spread if under about half of it lies in a sphere of 15 atoms' volume. So small a cell can't hold a shallow, hydrogen-like state. A state with no unpaired electron is spin-restricted. Each method has its own state of each charge, which is the lowest that it found, except that one with a spread carrier has to be 0.7 eV lower to count, and one with a carrier trapped elsewhere 0.5 eV. Charges that weren't tried can be lower, as the film itself can trap further carriers. A bond is any contact within 0.45 Å of the covalent radii's sum that no third atom bridges at over 80°. Formation energies have the Fermi level at the method's own valence edge, and exchange atoms with hcp Hf and ω-Ti. They leave out what the glass itself gained, where undoing the defect shows a gain. If the Hf held all the change, its formal valence would be the charge plus 4. An atom's spin or share is that in its Voronoi cell.", "charges_tried": ["+1", "0", "−1"], "site": "4 of 6", "place_angstrom": [9.6, 9.2, 9.55], "bonds_of_the_Ti_that_was_there_in_r2scan": "O at 1.78, O at 1.97, O at 1.99, O at 2.00, O at 2.00, O at 2.12 Å", "the_host_cells_atoms_by_number_of_bonds_in_r2scan": {"O": {"2": 16, "3": 46, "4": 10}, "Ti": {"4": 2, "5": 7, "6": 22, "7": 5}}, "structure_before_relaxing_made_from_the_r2scan_host": {"lattice_angstrom": [[10.589, 0.21, 0.247], [0.209, 10.843, 0.093], [0.248, 0.098, 10.787]], "positions_angstrom": {"O1": [4.36, 4.48, 0.69], "O2": [4.4, 3.55, 3.91], "O3": [6.6, 5.68, 9.8], "O4": [8.26, 1.69, 6.59], "O5": [0.23, 1.23, 9.55], "O6": [7.53, 3.65, 0.26], "O7": [5.27, 7.75, 9.95], "O8": [6.3, 8.4, 4.4], "O9": [2.71, 1.0, 9.96], "O10": [9.65, 1.86, 1.42], "O11": [5.15, 6.38, 3.42], "O12": [9.17, 4.1, 5.79], "O13": [9.73, 1.47, 4.36], "O14": [2.16, 7.64, 7.29], "O15": [6.7, 1.44, 4.33], "O16": [5.92, 8.26, 1.43], "O17": [1.65, 4.91, 0.65], "O18": [1.21, 3.0, 5.16], "O19": [9.97, 8.36, 7.82], "O20": [5.02, 11.01, 8.32], "O21": [1.53, 2.36, 2.55], "O22": [9.52, 4.67, 0.93], "O23": [6.15, 6.33, 6.13], "O24": [5.36, 10.74, 5.59], "O25": [3.48, 8.51, 4.7], "O26": [8.58, 3.46, 3.26], "O27": [1.55, 10.95, 1.4], "O28": [8.72, 2.81, 9.04], "O29": [8.7, 8.13, 2.75], "O30": [2.65, 4.91, 3.05], "O31": [4.94, 8.17, 7.07], "O32": [1.84, 6.01, 9.26], "O33": [10.25, 10.26, 3.14], "O34": [4.23, 5.68, 8.46], "O35": [10.91, 2.48, 7.53], "O36": [5.1, 2.55, 6.89], "O37": [10.17, 9.68, 0.49], "O38": [9.34, 7.13, 9.93], "O39": [0.26, 6.91, 0.8], "O40": [6.67, 3.71, 5.25], "O41": [6.74, 1.2, 0.63], "O42": [2.88, 9.31, 10.65], "O43": [2.73, 1.71, 7.47], "O44": [11.11, 8.79, 5.41], "O45": [5.82, 2.89, 9.52], "O46": [7.45, 5.16, 7.65], "O47": [3.3, 1.69, 4.91], "O48": [8.9, 10.67, 8.82], "O49": [8.42, 9.99, 5.31], "O50": [7.3, 6.3, 1.31], "O51": [4.2, 1.84, 1.37], "O52": [4.95, 10.31, 0.23], "O53": [2.67, 10.22, 6.71], "O54": [0.58, 3.67, 9.79], "O55": [10.02, 5.3, 8.28], "O56": [1.89, 4.13, 7.5], "O57": [6.98, 10.3, 2.7], "O58": [10.8, 6.26, 3.55], "O59": [3.26, 3.32, 9.47], "O60": [7.68, 5.84, 3.73], "O61": [0.97, 5.72, 5.89], "O62": [1.43, 8.18, 2.59], "O63": [10.82, 11.07, 6.74], "O64": [1.62, 10.93, 4.31], "O65": [6.15, 3.85, 2.23], "O66": [8.93, 6.74, 6.02], "O67": [0.88, 9.55, 8.85], "O68": [3.35, 6.85, 1.35], "O69": [7.35, 7.69, 8.48], "O70": [3.64, 5.91, 5.79], "O71": [7.95, 9.17, 10.67], "O72": [3.68, 9.83, 2.31], "Ti73": [6.67, 10.25, 0.93], "Ti74": [4.72, 7.19, 5.14], "Ti75": [4.5, 4.93, 2.55], "Ti76": [3.33, 4.97, 10.17], "Ti77": [9.33, 1.34, 7.91], "Ti78": [10.54, 7.0, 5.12], "Ti79": [0.19, 1.1, 2.45], "Ti80": [3.29, 0.39, 0.86], "Ti81": [7.06, 7.41, 10.6], "Ti82": [7.59, 5.26, 5.56], "Ti83": [10.26, 8.7, 2.05], "Ti84": [9.67, 3.01, 10.75], "Ti85": [5.87, 6.61, 8.03], "Ti86": [2.47, 3.14, 3.86], "Ti87": [4.48, 9.92, 6.96], "Ti88": [1.69, 1.22, 5.97], "Ti89": [2.62, 5.83, 7.33], "Ti90": [1.63, 6.22, 1.99], "Ti91": [8.24, 2.57, 4.84], "Ti92": [4.11, 8.37, 0.59], "Ti93": [1.15, 9.03, 7.07], "Ti94": [7.24, 4.03, 9.18], "Ti95": [2.43, 9.41, 3.56], "Ti96": [5.74, 2.72, 0.76], "Ti97": [8.95, 6.79, 8.0], "Ti98": [1.48, 10.5, 10.35], "Ti99": [6.82, 10.24, 4.49], "Ti100": [10.8, 4.31, 6.84], "Ti101": [10.9, 5.87, 10.48], "Ti102": [1.59, 2.42, 8.87], "Ti103": [5.2, 2.29, 5.07], "Ti104": [4.44, 1.93, 8.4], "Ti105": [7.01, 7.44, 2.92], "Ti106": [10.11, 10.49, 5.02], "Ti107": [7.96, 4.62, 2.05], "Hf108": [9.6, 9.2, 9.55]}}, "gap_in_hse06_ev": 4.23, "gap_in_r2scan_ev": 2.96, "levels": [{"charges": "+1/0", "above_valence_edge_in_hse06_ev": 0.66, "below_conduction_edge_in_hse06_ev": 3.57, "above_valence_edge_in_r2scan_ev": -0.01, "notes_on_hse06": ["Here the spin changes on the atoms beside the Hf, and hardly on the Hf itself."]}, {"charges": "0/−1", "above_valence_edge_in_hse06_ev": 3.47, "below_conduction_edge_in_hse06_ev": 0.76, "above_valence_edge_in_r2scan_ev": 2.89, "notes_on_hse06": ["Here a carrier lies mainly on the film's atoms beyond the defect's first neighbours at charge −1, in a trap that the film has anyway or that the defect made."]}], "vertical_levels": [{"from_charge": "+1", "to_charge": "0", "above_valence_edge_in_hse06_ev": 2.13, "below_conduction_edge_in_hse06_ev": 2.1}], "states_in_hse06": [{"charge": "+1", "unpaired_electrons": 1, "carriers": "on or beside the defect", "lowest_of_the_charges_tried_at_fermi_levels": "below 0.66 eV", "formation_energy_in_r2scan_ev": -1.11, "correction_included_in_hse06_ev": 0.22, "bonds_of_the_added_Hf": "O at 1.94, O at 2.04, O at 2.06, O at 2.13, O at 2.13, O at 2.15, O at 2.73 Å", "atoms_with_most_spin": [{"atom": "O19", "spin": 0.63, "from_the_added_atom_angstrom": 2.2, "bonds": "Ti at 1.96, Hf at 2.15, Ti at 2.19 Å"}, {"atom": "O38", "spin": 0.34, "from_the_added_atom_angstrom": 2.1, "bonds": "Ti at 2.01, Ti at 2.06, Hf at 2.13 Å"}], "other_minima": [{"uncorrected_energy_over_this_in_hse06_ev": -0.42, "unpaired_electrons": 1, "carriers": "some trapped elsewhere in the film"}, {"uncorrected_energy_over_this_in_hse06_ev": 0.23, "unpaired_electrons": 1}, {"uncorrected_energy_over_this_in_hse06_ev": 0.26, "unpaired_electrons": 1}], "unpaired_electrons_tried_in_either_method": [1], "starts": {"HSE06": 4, "r²SCAN": 9}, "largest_force_ev_per_angstrom": 0.019, "relaxed_positions_of_atoms_that_moved_over_0.15_angstrom": {"O7": [5.1, 7.71, 10.08], "O19": [10.03, 8.17, 7.77], "O24": [5.4, 10.61, 5.67], "O38": [9.76, 7.09, 9.7], "O48": [8.76, 10.75, 8.65], "O55": [9.94, 5.1, 8.12], "O68": [3.34, 6.91, 1.58], "O69": [7.43, 7.6, 8.66], "O71": [7.8, 9.12, 10.76], "Ti81": [6.81, 7.39, 10.64], "Ti92": [3.98, 8.41, 0.74], "Ti97": [8.92, 6.56, 7.95], "Ti101": [11.08, 5.82, 10.64]}}, {"charge": "0", "unpaired_electrons": 0, "lowest_of_the_charges_tried_at_fermi_levels": "above 0.66 eV and below 3.47 eV", "formation_energy_in_r2scan_ev": -1.11, "bonds_of_the_added_Hf": "O at 1.95, O at 2.07, O at 2.08, O at 2.08, O at 2.11, O at 2.16, O at 2.79 Å", "unpaired_electrons_tried_in_either_method": [0], "starts": {"HSE06": 1, "r²SCAN": 7}, "largest_force_ev_per_angstrom": 0.031, "relaxed_positions_of_atoms_that_moved_over_0.15_angstrom": {"O24": [5.37, 10.57, 5.65], "O38": [9.51, 7.0, 9.88], "O48": [8.81, 10.77, 8.75], "O55": [9.99, 5.2, 8.12], "O68": [3.37, 6.88, 1.52], "Ti81": [6.9, 7.4, 10.64]}}, {"charge": "−1", "unpaired_electrons": 1, "carriers": "some trapped elsewhere in the film", "lowest_of_the_charges_tried_at_fermi_levels": "above 3.47 eV", "formation_energy_in_r2scan_ev": 1.78, "correction_included_in_hse06_ev": -0.13, "bonds_of_the_added_Hf": "O at 1.95, O at 2.07, O at 2.07, O at 2.08, O at 2.11, O at 2.17, O at 2.78 Å", "atoms_with_most_spin": [{"atom": "Ti88", "spin": 0.86, "from_the_added_atom_angstrom": 5.4, "bonds": "O at 2.00, O at 2.06, O at 2.09, O at 2.11, O at 2.13, O at 2.20, O at 2.25 Å"}], "other_minima": [{"uncorrected_energy_over_this_in_hse06_ev": 0.47, "unpaired_electrons": 1}], "unpaired_electrons_tried_in_either_method": [1], "starts": {"HSE06": 2, "r²SCAN": 9}, "largest_force_ev_per_angstrom": 0.04, "relaxed_positions_of_atoms_that_moved_over_0.15_angstrom": {"O24": [5.36, 10.55, 5.65], "O38": [9.48, 7.01, 9.89], "O47": [3.44, 1.73, 4.82], "O48": [8.79, 10.78, 8.77], "O55": [10.01, 5.22, 8.14], "O68": [3.37, 6.87, 1.51], "Ti81": [6.91, 7.39, 10.63]}}]}